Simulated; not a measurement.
{"formula": "Ba3ZnSb2O9", "space_group": "P6_3/mmc", "property": "the electronic and static permittivities, Born charges and optical vibrations at Γ", "method": {"name": "the dielectric response, starting from the crystal as relaxed in BLYP", "program": "our DFT code", "run_in": "BLYP", "as_run": ["Our DFT code calculated the response to a field and the vibrations at Γ by perturbation theory in BLYP, for the relaxed crystal."], "by_quantity": ["birefringence: BLYP, of the electrons alone, at long wavelengths; in size", "refractive index: BLYP, of the electrons alone, at long wavelengths"], "in_general": "Perturbation theory gives the electronic permittivity and, except in most magnets, the Born charges. Where it can't take the ground state's functional, another stands in. Harmonic vibrations give the ions' part. Against measurements, r²SCAN's electronic permittivity was typically 5% off (HSE06's 2%), at worst 31% high or 66% low, and the top frequency 3%. Across 120 crystals, r²SCAN's static permittivity was typically 4% off below 20, and 21% above. Our DFT code gives the electrons' response and force constants. A repeat uses VASP. Our own scripts take slopes where runs give only forces or Berry phases, impose symmetry and sum rules, find the modes, and apply Gonze and Lee's formulas."}, "notes": ["Our DFT code calculated the response to a field and the vibrations at Γ by perturbation theory in BLYP, for the relaxed crystal."], "caution": "Some of these results are doubtful; see the notes after them.", "values": {"electronic_permittivity": 4.33, "static_permittivity": null, "refractive_index": 2.082, "birefringence": 0.05, "lowest_optical_vibration_at_Γ_in_cm⁻¹": -75, "highest_vibration_at_Γ_without_the_longitudinal_shift_in_cm⁻¹": 675, "highest_vibration_at_Γ_with_the_longitudinal_shift_in_cm⁻¹": 675}, "structure": {"cell": {"a": 6.006, "c": 14.871}, "sites": [["Ba", "2b", 0, 0, 0.25], ["Ba", "4f", "1/3", "2/3", 0.0875], ["Zn", "2a", 0, 0, 0], ["Sb", "4f", "1/3", "2/3", 0.6517], ["O", "6h", 0.5187, 0.0374, 0.25], ["O", "12k", 0.1698, 0.3396, 0.5844]], "relaxed_in": "BLYP", "starting_structure": "a measured one from the Crystallography Open Database"}, "notes_on_the_results": {"notes": ["Electronic permittivity ε∞, with the ions held: 4.26 in the plane of a and b and 4.47 along c, with a mean of 4.33. Well below the gap and above the vibrations, the mean gives a refractive index of 2.082, and the birefringence is 0.050, with the higher index for a field along c.", "Born charges in e, as means over directions: Ba1 +2.71, Ba2 +2.81, Zn +2.99, Sb +4.09 (principal values +3.71, +3.71 and +4.85), O1 −2.10 (principal values −2.60, −2.01 and −1.70), O2 −2.20 (principal values −3.02, −1.80 and −1.78).", "The static permittivity is too unsure to count as a result. A vibration at Γ is imaginary, at 75i cm⁻¹, so in BLYP the crystal would distort, unless zero-point motion or heat holds it. The ions' response holds only at a minimum. Moving the atoms along the vibration at 75i cm⁻¹ would lower the space group to P6_3/m. As calculated, the static permittivity would be 31.1 in the plane of a and b and 43.6 along c, with a mean of 35.3.", "Optical vibrations at Γ, without the longitudinal shift, run from 75i to 675 cm⁻¹, and number 87. Other imaginary ones lie at 64i cm⁻¹. The lowest one's kinetic energy is 100% O, and the highest one's 94% O. With the field that a long polar wave brings, the polar vibrations reach 648 cm⁻¹ at most, so the highest frequency is still the 675 of one that isn't polar.", "By site, the lowest vibration's kinetic energy is 81% O2 and 19% O1."], "on_the_method": {"caveats": ["The static permittivity is too unsure to count as a result. A vibration at Γ is imaginary, at 75i cm⁻¹, so in BLYP the crystal would distort, unless zero-point motion or heat holds it.", "Other imaginary ones lie at 64i cm⁻¹."]}}, "run_times": {"this_calculation": ["Our DFT code, BLYP DFPT Γ-point phonons, permittivity and Born charges with their ground state (30 atoms, 50 k-points, 50-point k-mesh for the density and further k-points of its own for the field's response): 84 s on 16 vCPUs (AMD EPYC)."]}}